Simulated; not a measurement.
{"formula": "SiH3F", "space_group": "P2_1/c", "property": "refractive index and optical absorption", "method": {"name": "r²SCAN+rVV10 by independent particles, moved to HSE06's gap, without excitons, local fields, phonons or spin–orbit coupling", "program": "dft", "known_error": "In our tests on three crystals of molecules or rare-gas atoms the refractive index was 6 to 9% too high, partly because their relaxed cells are denser than the measured ones."}, "notes": ["The onsets rest on HSE06's gap, which is too narrow in such crystals, and leave out excitons, which lower a real edge and so take back much of that error, or reverse it. In our two tests, that gap lay 0.3 and 0.4 eV above the measured edge of absorption.", "Coordinates of k are in the reciprocal axes of the conventional cell.", "The remaining notes are on the crystal's structure and ground state.", "In a crystal of molecules, the gap in r²SCAN+rVV10 was typically 35 to 45% narrower than by G₀W₀ in our tests."], "structure": {"cell": {"a": 4.568, "b": 7.35, "c": 8.329, "beta": 117.64}, "sites": [["Si", "4e", 0.1023, 0.2307, 0.4088], ["H", "4e", 0.2242, 0.0797, 0.9434], ["H", "4e", 0.2435, 0.7198, 0.2343], ["H", "4e", 0.3268, 0.1087, 0.3775], ["F", "4e", 0.1026, 0.1629, 0.5943]], "relaxed_in": "r²SCAN+rVV10", "starting_structure": "a calculated one from the Materials Project"}, "values": {"refractive_index_at_long_wavelengths": 1.48, "electronic_permittivity": 2.2, "refractive_index_at_589_nm": 1.5, "refractive_index_at_589_nm_by_polarisation": {"at 4° from c": 1.47, "along b": 1.51, "nearly perpendicular to the bc plane": 1.51}, "birefringence_at_long_wavelengths": 0.035, "birefringence_at_589_nm": 0.039, "abbe_number": 51, "onset_of_direct_absorption_at_1_per_μm_eV": 7.69, "onset_above_band_gap_eV": 0.46, "onset_of_direct_absorption_at_10_per_μm_eV": 8.21, "direct_absorption_at_589_nm_per_μm": 0, "efficiency_of_an_ideal_solar_cell_0.5_μm_thick_by_direct_absorption_percent": 0.0}, "ground_state": {"method": "r²SCAN+rVV10", "program": "dft", "energy_above_hull_meV_per_atom": 32, "magnetic_order": "none"}, "notes_on_the_results": {"notes": ["Every transition is moved up by 0.94 eV, which makes the least direct gap 7.39 eV, as in HSE06. The band gap in HSE06 is 7.23 eV, and without phonons nothing is absorbed between the two.", "The transition across r²SCAN+rVV10's least direct gap, at a point near k = (0.26, 0, −0.08), is forbidden or nearly so: its Kane energy 2|p|²/m is under 0.01 eV. The first transition at that point whose mean Kane energy is 1 eV or more lies 0.96 eV higher.", "Some polarisation reaches 1 per μm at 7.50 eV, and at 8.00 eV all of them do, a spread of 0.50 eV. The first polarisation lies along b and the last at 13° from c, 90° apart.", "Up to 14 eV, the mean ε₂, smoothed by 0.1 eV, has a peak of 3.8 at 10.8 eV."]}, "run_times": {"this_property": ["HSE06 single point with band energies (20 atoms, 24 k-points, bands at 6 k-points): 9 s on 16 vCPUs (AMD EPYC).", "r²SCAN+rVV10 single point with independent-particle optics (20 atoms, 60 k-points, 30-point k-mesh for the optics, 88 bands, k·p interpolation between the k-points): 34 s on 4 vCPUs (Intel Xeon).", "r²SCAN+rVV10 single point with independent-particle optics (20 atoms, 60 k-points, 1 k-point for the optics, 39 empty bands): 21 s on 4 vCPUs (Intel Xeon).", "Together these used 6.1 vCPU-minutes."]}}